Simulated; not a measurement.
{"fragment": "SiH3CH3", "formula": "SiCH6", "covered_by": "PF3*, 5 in the cell, or 4.0 a nm²", "face": "tetragonal MoSi₂(112)", "about": "Part of a network of reactions for the thermal atomic layer deposition of MoSi2 on itself. The slab was cut from the crystal at rev-vdW-DF2's lattice (a = 3.215, c = 7.867 Å), and is 8.3 Å thick, with its lowest 57% of atoms held and Si outermost. In rev-vdW-DF2 it had the lowest surface energy of 19 endings of 9 low-index faces that aren't polar, each in its smallest cell, at chemical potentials midway between those of the film's equilibria with its two neighbouring solids. In rev-vdW-DF2's tests of this slab with Cl, CO and an adatom, a finer k-mesh than the energies' moved an energy of adsorption by up to 0.02 eV (1.8%), a wider cell (where the site was the same) by 0.03 eV (2.3%), and more held layers by 0.09 eV (7.4%), where the percentages are of those energies' mean size. Its outer atoms shift off their symmetric places, in patterns that lie within 0.02 eV a cell of one another. The film is taken to be this form of the crystal, though it may grow in another, or be amorphous.", "method": "Plane-wave PAW DFT in our DFT code. rev-vdW-DF2 made the structures and vibrations, from starts that learned potentials proposed, and r²SCAN+rVV10, optB88-vdW and RPBE are single points on those structures. optB88-vdW is close kin to rev-vdW-DF2, so their agreement shows little. RPBE has no dispersion, so it binds large fragments too weakly, to the slab and to each other. A star marks what is adsorbed. Energies are electronic, with no zero-point energy unless they say so. PET-MAD ran with D3 dispersion. The slab is Mo24Si60, with its lowest 48 atoms held, in a cell of 1.24 nm² by 27.5 Å, with a dipole correction. Its k-mesh is 2×2 shifted for structures and 3×3 for energies, which are extrapolated from a Gaussian smearing of 0.2 eV. Each energy had a search for lower electronic states. rev-vdW-DF2's also tested for a magnet, and the other methods have spin only where it found one. In a bond or a structure the slab's atoms are marked (s) and the layer's (l), and z is from the slab's highest atom under the layer alone. Atoms count as bonded within 1.22 times the sum of their covalent radii plus 0.1 Å, and hollows of different stacking aren't told apart. Wavenumbers are with the slab held still, so by the reduced mass the stretch of a bond to one of its atoms is too low, by up to about half where that atom is much the lighter. The layer is held still too, so the stretch of a heavy atom's bond to one of its light atoms can be several times too low. The layer's copies are spectators, and whatever the equation names is added to them. Every structure has that same count, which stay whole on the slab but are arranged anew, and its energy is taken against the layer alone, as its own search arranged it, which needn't be the lowest way. What is added can squeeze the spectators into the rest of a small cell, which can cost more than on a wide face at this coverage. Only a metal atom that is added, bare or in a complex, may bond to spectators, and not if one of its ligands is their like. Any other bond to one counts as another species, and so as another step. Whether such a layer would form, or last at a process's temperature, isn't tested here.", "the_layer_alone_in_rev-vdW-DF2": {"copies_by_their_bonds": {"P to 1 Si": 3, "P to 1 Mo and 1 Si": 2}}, "known_errors": ["Against 9 binding energies of H, O and small molecules on Ru, Rh and Ir, derived from measurements, the mean absolute error was 0.33 eV (29% of the mean size) in rev-vdW-DF2, 0.49 (43%) in r²SCAN+rVV10, 0.33 (29%) in optB88-vdW and 0.29 (25%) in RPBE. In rev-vdW-DF2, all of them were too strong. RPBE's error is mostly that of NH₃ and two alkanes, which it binds too weakly or not at all. In rev-vdW-DF2, 7 differences between them of over 0.2 eV (0.61 on average) were 25% off, and 100% had the right sign. So rev-vdW-DF2 missed our pass mark (0.2 eV and 25%, with differences under 50% off and 85% right in sign). Trends between faces are barely tested. No measured case had a halogen, a precursor or a large ligand, or was on Mo or a compound.", "That check is of clean faces. Among spectators only two values were checked, water's binding among O on Ru and CO's barrier to burning among O on Rh (with 0.44 of a layer, against the measured 0.5), and the mean absolute error was 0.18 eV (20% of the mean size) in rev-vdW-DF2, 0.33 (37%) in r²SCAN+rVV10, 0.18 (21%) in optB88-vdW and 0.27 (30%) in RPBE. These are too few for a pass.", "A lower arrangement may exist. A fragment that is no step's reactant has seldom had such a start.", "Of 161 random states and tops on covered faces, a search twice as long from another seed found one lower by over 0.1 eV for 29 (18%), by 1.12 eV at most, and only a higher one for 25. It found one for 1 of the 2 that had none.", "In 14 random cases with no spin in the narrower cells, VASP's r²SCAN+rVV10 gave the saddles' heights over their two ends within 0.008 eV of this program's on average (1.0% of their mean size), and 0.04 eV at worst."], "search": "The learned potential PET-MAD relaxed 56 starts, and then 32 changes to the lowest. The starts brought the free molecule down onto the layer or into a hole in it, or took its poses from the clean face, so a lower form may lie behind a barrier. Some were set aside, as a spectator rose out of contact with the slab (7 starts); a spectator broke up (5 starts). Another learned potential relaxed the lowest again. DFT relaxed 7 of the proposed structures.", "reaction": "SiH3CH3(g) → SiH3CH3*", "its_energy_eV": {"covered": {"rev-vdW-DF2": -0.53, "r²SCAN+rVV10": -0.56, "optB88-vdW": -0.63, "RPBE": 0.14, "range": "0.77 eV, 166% of their mean size (0.10 eV without RPBE)", "signs": "differ, but only by RPBE's"}, "clean": {"rev-vdW-DF2": -0.32, "r²SCAN+rVV10": -0.32, "optB88-vdW": -0.38, "RPBE": 0.14}}, "rise_from_the_clean_face_eV": {"rev-vdW-DF2": -0.21, "r²SCAN+rVV10": -0.25, "optB88-vdW": -0.25, "RPBE": 0.01, "range": "0.26 eV, 144% of their mean size (0.04 eV without RPBE)", "signs": "too near zero to tell"}, "in_rev-vdW-DF2": {"bonded": "H to 1 Si", "bonded_on_the_clean_face": "no bond to the slab", "bonds_to_the_slab_Å": {"H6–Si(s)": [1.89]}, "own_bonds_Å": {"C1–H2": 1.1, "C1–H3": 1.1, "C1–H4": 1.1, "C1–Si5": 1.86, "Si5–H6": 1.56, "Si5–H7": 1.49, "Si5–H8": 1.49}, "bader_charge_e": 0.1, "bader_charges_e": {"C1": -0.74, "H2": 0.03, "H3": 0.03, "H4": 0.05, "Si5": 2.63, "H6": -0.64, "H7": -0.63, "H8": -0.63}, "work_function_eV": {"the_layer_alone": 5.22, "with_it": 4.74}, "wavenumbers_cm-1": "53 74 76 107 123 157 296 502 517 696 814 840 856 868 923 1247 1400 1404 1747 2186 2205 2952 3022 3041", "to_the_nearest_spectators_Å": ["H4–F(l) 2.61", "H2–F(l) 2.90", "Si5–F(l) 3.40"], "structure_Å": "C1 0.00 0.00 3.60; H2 -0.87 -0.07 2.93; H3 -0.36 -0.18 4.63; H4 0.41 1.02 3.55; Si5 1.30 -1.26 3.16; H6 1.70 -0.99 1.68; H7 2.56 -1.13 3.93; H8 0.81 -2.67 3.16; Si(s) 1.68 -0.85 -0.21; F(l) -0.46 2.98 2.06; F(l) -3.61 -0.34 2.03; F(l) 3.60 1.18 2.59"}, "notes": ["SiH3CH3* is bound differently on the clean face (no bond to the slab), so the two faces' values are of unlike states."], "notes_on_the_results": {"doubts": ["SiH3CH3*, with the layer, moves an atom of the slab by about 1.22 Å, so it doesn't simply lie on the face as that was cut."]}, "run_times": ["a search for a fragment's layers with the learned potential PET-MAD (112 atoms): 2,084 s on 16 vCPUs (AMD EPYC).", "anneals by molecular dynamics, and relaxations with a learned potential, and not DFT (104 atoms): 115 s on one shared H100.", "relaxations with a learned potential, and not DFT, 2 runs (104 to 112 atoms): 2 s each on one shared H100.", "rev-vdW-DF2 relaxation of a slab in our DFT code, 12 runs (104 to 112 atoms): 85 to 1,135 s each on 16 vCPUs (AMD EPYC, Intel Xeon).", "rev-vdW-DF2 single point on a slab in our DFT code, with a search for lower electronic states, 6 runs (104 to 112 atoms): 51 to 1,252 s each on 16 vCPUs (AMD EPYC, Intel Xeon).", "a search for a fragment's poses with the learned potential PET-MAD (92 atoms): 334 s on 16 vCPUs (AMD EPYC).", "a search for a fragment's poses among spectators with the learned potential PET-MAD (112 atoms): 562 s on 16 vCPUs (AMD EPYC).", "r²SCAN+rVV10 single point on a slab in our DFT code, with a search for lower electronic states, 3 runs (104 to 112 atoms): 147 to 392 s each on 16 vCPUs (AMD EPYC, Intel Xeon).", "optB88-vdW single point on a slab in our DFT code, with a search for lower electronic states, 3 runs (104 to 112 atoms): 58 to 101 s each on 16 vCPUs (AMD EPYC, Intel Xeon).", "RPBE single point on a slab in our DFT code, with a search for lower electronic states, 3 runs (104 to 112 atoms): 41 to 92 s each on 16 vCPUs (AMD EPYC, Intel Xeon).", "rev-vdW-DF2 force constants of an adsorbate by finite differences in our DFT code, 2 runs (112 atoms): 453 to 489 s each on 16 vCPUs (AMD EPYC)."]}